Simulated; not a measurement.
{"material": "In(101) on BaO-ended BaSnO₃(001) (cubic perovskite structure)", "family": "metal films on oxides and halides", "design": {"metal": "In(101)", "substrate": "BaSnO3(001):BaO"}, "interface": "In(101) on BaO-ended BaSnO₃(001) (cubic perovskite structure)", "metal_structure": "body-centred tetragonal", "model": "A clean film on a clean face, at 0 K. It is strained to a common cell with at least six of its atoms to a layer, and never to a smaller one or a multiple of that, even where the two lattices match, so it usually meets the face at many different sites. The work of adhesion is the work to part them, or twice the metal's surface energy if that is less. The contact angle follows from it by the Young–Dupré equation.", "method": "r²SCAN+rVV10 with PAW at 450 eV, in the DFT code. The learned potential PET-MAD searched for the face's reconstruction and the film's placing, and DFT relaxed the lowest that it found, with the ceramic's lower half held and the film's outer layers rigid. There is no dipole correction. Each material's crystal and surface energy, and an insulator's band edges, were calculated once beforehand, and aren't among this design's timed runs.", "check_against_measurements": {"summary": "The work of adhesion was compared with published wetting, mostly read at second hand (Harding 1970, Ogino 1973, Li 1992, Gladkikh 2015, and others). Nearly all is of liquid drops, whose works were divided by 0.78, the median ratio of the liquids' measured tensions to the calculated surface energies. On 46 pairs, changes were 0.73 J/m² off, against 0.84 for predicting none, but changes of substrate alone were no better than predicting none, and Fe, Co and Ni on silica came out about 1 J/m² too low. So the least change is supported only for a change of metal. A single contact angle, fitted to all pairs, does better, at 0.60. Pairs that reacted in the laboratory were left out, though some are allowed here, such as Ti on MgO. The angle was not scored, and the height and the barrier are unchecked. Three pairs that were found later, on Y₂O₃ and BaTiO₃, were missed by 0.4 to 0.6 J/m², and leave those figures nearly as they are. Only 16 of the listed crystals were compared, so the rest are unchecked, as are films of Sb, Bi and compounds.", "properties": {"work of adhesion": {"bar": "missed, with an error in a change of 0.73 J/m² where at most 0.45 was allowed, and 73% of signs right where 80% were needed", "least_change_taken_as_resolved": "0.8 J/m²"}}, "failed": {"a work of adhesion's change between two substrates": "an error in a change of 0.68 J/m², against a bar of 0.45 and 0.60 for predicting no change"}}, "warnings": ["A barrier below about 1 eV may be no barrier at all, since r²SCAN's Fermi level stops near its own conduction edge, which lies up to 0.8 eV below HSE06's."], "caution": "Some of these results are doubtful; see the notes after them.", "work_of_adhesion_J_per_m2": 0.74, "work_to_part_J_per_m2": 0.74, "work_to_part_before_sides_relax_J_per_m2": 1.06, "work_to_part_by_PET_MAD_J_per_m2": 0.61, "given_back_as_sides_relax_J_per_m2": {"film": 0.25, "ceramic": 0.08}, "contact_angle_degrees": 64, "metal_surface_energy_J_per_m2": 0.52, "ceramic_surface_energy_mean_of_both_faces_J_per_m2": 1.4, "first_layer_above_highest_ceramic_atom_angstrom": 2.77, "first_layer_to_nearest_ceramic_atom": {"In–Ba": {"least_angstrom": 3.55, "mean_angstrom": 3.67, "film_atoms": 9, "film_atoms_near_the_least": 9, "near_means_within_angstrom": 0.35}, "In–O": {"least_angstrom": 2.28, "mean_angstrom": 3.23, "film_atoms": 9, "film_atoms_near_the_least": 5, "near_means_within_angstrom": 0.35}, "In–Sn": {"least_angstrom": 4.39, "mean_angstrom": 5.18, "film_atoms": 9, "film_atoms_near_the_least": 5, "near_means_within_angstrom": 0.35}}, "in_the_top_angstrom_of_a_cell_of_the_bare_face": "1 O and 1 Ba", "area_angstrom2": 84.8, "film_principal_strains": [0.0023, -0.0103], "angle_as_laid_between_film_shortest_in_plane_bond_and_face_shortest_repeat_degrees": 45.0, "k_mesh": [5, 2, 1], "electron_barrier_with_HSE06_edges_eV": -0.64, "ceramic_HSE06_gap_on_its_mesh_eV": 2.64, "barrier_range_over_the_middle_atoms_eV": 0.51, "barrier_definition": "The bulk's HSE06 conduction edge, lined up on the electrostatic potential at the slab's middle atoms, less the slab's r²SCAN+rVV10 Fermi level. The range is the span of those atoms' line-ups. That span is between single sites of a thin, relaxed slab, and isn't the mean's error. In 173 test designs the innermost atoms alone moved the mean by at most about 0.25 eV.", "bulk_HSE06_and_r2SCAN_edges_seconds_on_16_CPUs": 5, "structure_relaxed_by_PET_MAD": {"cell_angstrom": [[4.118, 4.118, 0.0], [-8.237, 12.355, 0.0], [0.0, 0.0, 28.396]], "elements": ["Ba", "Ba", "Ba", "Ba", "Ba", "O", "O", "O", "O", "O", "Sn", "Sn", "Sn", "Sn", "Sn", "O", "O", "O", "O", "O", "O", "O", "O", "O", "O", "Ba", "Ba", "Ba", "Ba", "Ba", "O", "O", "O", "O", "O", "Sn", "Sn", "Sn", "Sn", "Sn", "O", "O", "O", "O", "O", "O", "O", "O", "O", "O", "In", "In", "In", "In", "In", "In", "In", "In", "In", "In", "In", "In", "In", "In", "In", "In", "In", "In", "In", "In", "In", "In", "In", "In", "In", "In", "In", "In", "In", "In", "In", "In", "In", "In", "In", "In"], "positions_angstrom": [[-4.119, 8.235, 11.517], [-4.127, 12.351, 11.522], [-0.0, -0.0, 11.522], [-0.004, 4.119, 11.518], [0.007, 8.239, 11.539], [-2.069, 6.168, 11.759], [-2.068, 10.294, 11.739], [-6.171, 10.292, 11.746], [-6.19, 14.42, 11.746], [2.067, 6.173, 11.738], [-2.06, 6.178, 9.598], [-2.061, 10.295, 9.598], [-6.178, 10.294, 9.594], [2.058, 2.06, 9.595], [2.06, 6.177, 9.598], [-4.118, 6.171, 9.678], [-4.12, 10.293, 9.664], [-4.119, 14.411, 9.678], [0.001, 2.059, 9.662], [-0.002, 6.182, 9.678], [-2.052, 8.234, 9.678], [-2.06, 12.354, 9.67], [-6.176, 12.354, 9.675], [2.062, 4.117, 9.665], [-2.063, 4.119, 9.676], [-4.118, 8.237, 7.528], [-4.118, 12.355, 7.528], [0.0, 0.0, 7.528], [-0.0, 4.118, 7.528], [-0.0, 8.237, 7.528], [-2.059, 6.178, 7.528], [-2.059, 10.296, 7.528], [-6.178, 10.296, 7.528], [2.059, 2.059, 7.528], [2.059, 6.178, 7.528], [-2.059, 6.177, 5.517], [-2.059, 10.295, 5.517], [-6.177, 10.295, 5.517], [-6.177, 14.414, 5.517], [2.059, 6.177, 5.517], [-4.118, 6.177, 5.5], [-4.118, 10.296, 5.5], [-4.118, 14.414, 5.5], [0.0, 2.059, 5.5], [0.0, 6.177, 5.5], [-2.059, 8.236, 5.5], [-2.059, 12.354, 5.5], [-6.177, 12.354, 5.5], [2.06, 4.118, 5.5], [-2.059, 4.118, 5.5], [-2.109, 18.578, 13.985], [-4.076, 16.42, 15.095], [-0.066, 16.457, 15.09], [-4.21, 20.646, 15.104], [-6.212, 18.549, 13.998], [-8.22, 24.624, 15.105], [-6.15, 22.698, 13.998], [-2.044, 14.336, 13.983], [-6.147, 26.704, 13.99], [-2.584, 17.214, 17.564], [-3.586, 14.04, 17.513], [-0.518, 14.638, 17.486], [-5.211, 19.22, 17.556], [-1.955, 20.287, 17.446], [-7.348, 21.654, 17.088], [-4.164, 22.647, 17.448], [-9.796, 23.813, 17.543], [-6.318, 24.855, 17.475], [-0.954, 18.906, 20.197], [-1.869, 15.702, 20.197], [1.334, 16.618, 20.197], [-3.242, 21.193, 20.197], [-4.157, 17.99, 20.197], [-5.53, 23.481, 20.197], [-6.445, 20.278, 20.197], [-7.818, 25.769, 20.197], [-8.733, 22.566, 20.197], [-2.918, 19.23, 22.896], [-3.833, 16.027, 22.896], [-0.63, 16.942, 22.896], [-5.205, 21.518, 22.896], [-2.002, 22.433, 22.896], [-7.493, 23.806, 22.896], [-4.29, 24.721, 22.896], [-1.545, 13.739, 22.896], [-6.578, 27.009, 22.896]]}, "structure_relaxed_by_DFT": {"cell_angstrom": [[4.118, 4.118, 0.0], [-8.237, 12.355, 0.0], [0.0, 0.0, 28.396]], "elements": ["Ba", "Ba", "Ba", "Ba", "Ba", "O", "O", "O", "O", "O", "Sn", "Sn", "Sn", "Sn", "Sn", "O", "O", "O", "O", "O", "O", "O", "O", "O", "O", "Ba", "Ba", "Ba", "Ba", "Ba", "O", "O", "O", "O", "O", "Sn", "Sn", "Sn", "Sn", "Sn", "O", "O", "O", "O", "O", "O", "O", "O", "O", "O", "In", "In", "In", "In", "In", "In", "In", "In", "In", "In", "In", "In", "In", "In", "In", "In", "In", "In", "In", "In", "In", "In", "In", "In", "In", "In", "In", "In", "In", "In", "In", "In", "In", "In", "In", "In"], "positions_angstrom": [[-4.12, 8.232, 11.524], [-4.13, 12.352, 11.526], [-0.003, -0.008, 11.527], [-0.005, 4.12, 11.521], [-0.015, 8.222, 11.548], [-2.07, 6.168, 11.707], [-2.068, 10.299, 11.697], [-6.177, 10.29, 11.701], [-6.187, 14.414, 11.702], [2.066, 6.174, 11.694], [-2.065, 6.172, 9.594], [-2.062, 10.294, 9.595], [-6.18, 10.292, 9.594], [2.055, 2.058, 9.594], [2.058, 6.176, 9.595], [-4.122, 6.167, 9.65], [-4.121, 10.293, 9.639], [-4.122, 14.41, 9.646], [-0.002, 2.059, 9.636], [-0.006, 6.18, 9.652], [-2.058, 8.232, 9.652], [-2.061, 12.353, 9.639], [-6.182, 12.352, 9.645], [2.057, 4.116, 9.64], [-2.07, 4.117, 9.648], [-4.118, 8.237, 7.528], [-4.118, 12.355, 7.528], [0.0, 0.0, 7.528], [0.0, 4.118, 7.528], [0.0, 8.237, 7.528], [-2.059, 6.178, 7.528], [-2.059, 10.296, 7.528], [-6.178, 10.296, 7.528], [2.059, 2.059, 7.528], [2.059, 6.178, 7.528], [-2.059, 6.177, 5.517], [-2.059, 10.295, 5.517], [-6.177, 10.295, 5.517], [-6.177, 14.414, 5.517], [2.059, 6.177, 5.517], [-4.118, 6.177, 5.5], [-4.118, 10.296, 5.5], [-4.118, 14.414, 5.5], [0.0, 2.059, 5.5], [0.0, 6.177, 5.5], [-2.059, 8.236, 5.5], [-2.059, 12.354, 5.5], [-6.177, 12.354, 5.5], [2.06, 4.118, 5.5], [-2.059, 4.118, 5.5], [-2.155, 18.568, 13.981], [-4.126, 16.384, 15.1], [-0.104, 16.477, 15.099], [-4.18, 20.712, 15.064], [-6.173, 18.571, 13.991], [-8.143, 24.626, 15.076], [-6.263, 22.564, 13.988], [-2.036, 14.313, 13.982], [-6.161, 26.772, 13.991], [-2.493, 17.247, 17.495], [-3.555, 14.137, 17.466], [-0.475, 14.609, 17.447], [-5.135, 19.211, 17.473], [-2.005, 20.337, 17.422], [-7.252, 21.745, 17.348], [-4.11, 22.76, 17.369], [-9.821, 23.9, 17.452], [-6.218, 24.937, 17.418], [-0.956, 18.891, 20.123], [-1.871, 15.688, 20.123], [1.332, 16.603, 20.123], [-3.244, 21.179, 20.123], [-4.159, 17.976, 20.123], [-5.532, 23.467, 20.123], [-6.447, 20.264, 20.123], [-7.82, 25.755, 20.123], [-8.735, 22.552, 20.123], [-2.92, 19.215, 22.822], [-3.835, 16.012, 22.822], [-0.632, 16.927, 22.822], [-5.208, 21.503, 22.822], [-2.005, 22.418, 22.822], [-7.496, 23.791, 22.822], [-4.293, 24.706, 22.822], [-1.547, 13.724, 22.822], [-6.581, 26.994, 22.822]]}, "notes_on_the_results": {"known_limit": "The size of a negative barrier is unsure. Such a value says only that this method finds no barrier, with r²SCAN+rVV10's Fermi level above even HSE06's bulk conduction edge. On this face the value doesn't converge with the slab's thickness, as the ceramic's edge slopes right through the slab, perhaps because the film charges its tin-ended far face. ", "warnings": ["The first layer's atoms have moved sideways against one another by 1.2 Å in rms, so that layer has turned or rearranged under the rest of the film, and the results are for that structure. In PET-MAD this placing takes 0.61 J/m² to part, against a median of 0.57 for all 16."]}, "run_times": ["search of a film's placings with PET-MAD (86 atoms): 134 s on 16 vCPUs (AMD EPYC).", "r²SCAN+rVV10 relaxation of a slab, 6 runs (36 to 86 atoms): 49 to 823 s each on 16 vCPUs (AMD EPYC, Intel Xeon).", "r²SCAN+rVV10 levels of a slab (86 atoms): 70 s on 16 vCPUs (AMD EPYC)."]}